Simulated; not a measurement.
{"formula": "BaCu", "space_group": "R-3m", "property": "one free layer's structure and bands, and the energy to peel it off the crystal", "method": {"name": "r²SCAN+rVV10", "program": "dft", "known_error": "In our tests its exfoliation energies lay within the wide scatter of measurements for three crystals and 35% under the one measurement for a fourth, and of gapless layers only graphene has been compared, whose work function it put 0.3 eV too low."}, "notes": ["The layer's values leave out spin–orbit coupling.", "The layer was relaxed with about 14 Å of vacuum between its images, keeping its symmetry, and wasn't tested for distortions or unstable vibrations. Its cell is converged to about 0.3% by its stress, with any steps made between relaxations in fixed cells.", "The space group and the ground state are the bulk crystal's, as are the sizes of the errors in the later notes, though their warnings about the method hold for the layer too."], "caution": "Some of these results are doubtful; see the notes after them.", "values": {"exfoliation_energy_meV_per_Å2": 38.9, "exfoliation_energy_meV_per_atom": 165, "layer_band_gap_eV": 0.0, "layer_states_at_fermi_level_per_eV_per_atom": 0.88, "layer_work_function_eV": 2.85, "layer_magnetic_order": "none", "layer_thickness_between_outermost_nuclei_Å": 4.12, "layer_strain_when_freed_percent": -0.4, "layer_spacing_in_the_crystal_Å": 8.23, "shortest_contact_between_layers_Å": 4.83}, "structure": {"free_layer": {"layer_group_in_its_standard_setting": "p6/mmm", "cell": {"a": 4.402, "b": 4.402, "gamma": 120.0}, "columns": ["element", "x", "y", "height_Å"], "atoms": [["Ba", 0.0, 0.0, -2.062], ["Ba", 0.0, 0.0, 2.062], ["Cu", 0.3333, 0.6667, 0.0], ["Cu", 0.6667, 0.3333, 0.0]], "relaxed_in": "r²SCAN+rVV10"}, "bulk_crystal": {"cell": {"a": 4.419, "c": 24.69}, "sites": [["Ba", "6c", 0, 0, 0.0837], ["Cu", "6c", 0, 0, 0.3332]], "relaxed_in": "r²SCAN+rVV10", "starting_structure": "a calculated one from the Alexandria database"}}, "ground_state": {"method": "r²SCAN+rVV10", "program": "dft", "energy_above_hull_meV_per_atom": 0, "magnetic_order": "none"}, "notes_on_the_results": {"notes": ["Those differ slightly, which adds to the error of any difference between the runs, and can by itself fail a check.", "The shortest contact between the crystal's layers is Ba–Ba, which may be partly a chemical bond, unlike those in the van der Waals crystals of our tests."]}, "run_times": {"this_property": ["r²SCAN+rVV10 single point (4 atoms, 1,352 k-points): 51 s on 4 vCPUs (AMD EPYC).", "r²SCAN+rVV10 single point (4 atoms, 1,352 k-points): 18 s on 16 vCPUs (AMD EPYC).", "r²SCAN+rVV10 single point, 4 runs (4 atoms, 169 k-points, cell with vacuum): from 17 s to 74 s (spin-polarised) on 4 vCPUs (AMD EPYC), summing to 3.0 min.", "r²SCAN+rVV10 relaxation in a fixed cell, 3 runs (4 atoms, 169 k-points, cell with vacuum, 3 steps): 33 to 38 s each on 4 vCPUs (AMD EPYC), summing to 1.8 min.", "r²SCAN+rVV10 single point with band energies (4 atoms, 169 k-points, bands at 90 k-points, cell with vacuum): 34 s on 4 vCPUs (AMD EPYC).", "Together these used 30 vCPU-minutes."]}}